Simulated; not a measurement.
{"formula": "Ba2ZnBi3", "space_group": "Pmm2", "property": "relaxed structure and formation energy", "method": {"name": "r²SCAN+rVV10", "program": "dft"}, "notes": ["A learned potential took the relaxation's first steps, and DFT finished it. No distortion of lower symmetry was looked for, except any that an order of spins or orbitals brings, so the crystal may be unstable against one.", "The values with spin–orbit coupling rest on a further run, with no atom moved. All the others leave it out.", "The hull is built from a list of measured and predicted phases of these elements, in the same method. Most of those were relaxed by a learned potential and then loosely by DFT, which in a few left the potential's cell as it was.", "Without spin–orbit coupling, which lowers free atoms of Tl, Pb, Bi and Po, the cohesive energy is too high.", "The states at the Fermi level are averaged over about 0.1 eV.", "A label such as Ba1 counts that element's sites, in the structure's order.", "The formation energy is relative to bcc Ba, hcp Zn and rhombohedral Bi.", "Our list of phases has no other structure of this formula, so none was compared."], "values": {"formation_energy_eV_per_atom": -0.696, "energy_above_hull_meV_per_atom": 109, "cohesive_energy_eV_per_atom": 2.99, "band_gap_eV": 0.0, "states_at_fermi_level_per_eV_per_atom": 0.54, "unenhanced_sommerfeld_coefficient_mJ_per_K2_per_mol_of_atoms": 1.27, "density_g_per_cm3": 7.28, "volume_Å3_per_atom": 36.78, "magnetic_order": "none", "formation_energy_with_spin_orbit_eV_per_atom": -0.69, "band_gap_with_spin_orbit_eV": 0.0, "states_at_fermi_level_with_spin_orbit_per_eV_per_atom": 0.68, "dimensions_of_bonding": 3, "is_polar": true, "nearest_neighbours_Å": {"Zn–Bi": 2.7, "Bi–Bi": 3.2, "Ba–Bi": 3.58}, "neighbours": {"Ba1": "10 Bi (4 at 3.68, 4 at 3.87 and 2 at 4.37 Å) and 2 Zn at 4.04 Å", "Ba2": "8 Bi (4 at 3.58, 2 at 3.88 and 2 at 4.16 Å) and 4 Zn at 3.77 Å", "Zn": "3 Bi (2 at 2.70 and 1 at 2.72 Å) and 6 Ba (4 at 3.77 and 2 at 4.04 Å)", "Bi1": "1 Zn at 2.72 Å, 2 Bi at 3.22 Å and 6 Ba (4 at 3.58 and 2 at 4.37 Å)", "Bi2": "3 Bi (1 at 3.20 and 2 at 3.22 Å) and 6 Ba (4 at 3.68 and 2 at 4.16 Å)", "Bi3": "2 Zn at 2.70 Å (119° apart), 1 Bi at 3.20 Å and 6 Ba (4 at 3.87 and 2 at 3.88 Å)"}, "lowest_mixture_of_other_formulas": [{"formula": "Ba2Bi3", "space_group": "Immm", "share_of_atoms": 0.705, "formation_energy_eV_per_atom": -0.952, "structure_is_from": "the Materials Project"}, {"formula": "BaZn13", "space_group": "Fm-3c", "share_of_atoms": 0.179, "formation_energy_eV_per_atom": -0.219, "structure_is_from": "the Materials Project"}, {"formula": "BaBi2", "space_group": "P2_1/m", "share_of_atoms": 0.115, "formation_energy_eV_per_atom": -0.817, "structure_is_by_analogy": true}], "energy_above_that_mixture_meV_per_atom": 109}, "structure": {"cell": {"a": 4.667, "b": 4.971, "c": 9.513}, "sites": [["Ba", "1a", 0, 0, 0], ["Ba", "1c", 0.5, 0, 0.4948], ["Zn", "1b", 0, 0.5, 0.6649], ["Bi", "1b", 0, 0.5, 0.3785], ["Bi", "1d", 0.5, 0.5, 0.1446], ["Bi", "1d", 0.5, 0.5, 0.8083]], "relaxed_in": "r²SCAN+rVV10", "before_relaxation": {"source": "a calculated one from the Alexandria database", "space_group": "Pmm2", "cell": {"a": 4.829, "b": 4.984, "c": 9.567}, "sites": [["Ba", "1a", 0, 0, 0], ["Ba", "1c", 0.5, 0, 0.4937], ["Zn", "1b", 0, 0.5, 0.6656], ["Bi", "1b", 0, 0.5, 0.3735], ["Bi", "1d", 0.5, 0.5, 0.1463], ["Bi", "1d", 0.5, 0.5, 0.8108]]}}, "notes_on_the_results": {"notes": ["No lower state came from starting with parallel or opposed spins."], "on_the_method": {"known_error": "On compounds with a large volume per atom in our tests, it missed measured formation enthalpies by 0.06 eV per atom and volumes by 1.7% on average. Its competing phases and elements may have used any of our builds. Put on one zero, their energies agreed within 0.13 meV per atom in nine of ten, but about one magnetic run in fifty ended in another state."}}, "run_times": {"relaxation_and_ground_state": ["The learned potential PET-MAD, first guess at the structure, which DFT may not use (6 atoms): 14 s on 4 vCPUs (AMD EPYC).", "r²SCAN+rVV10 single point, 6 runs (6 atoms): from 14 s (144 k-points, light settings) to 41 s (144 k-points, spin-polarised, light settings) on 4 vCPUs (Intel Xeon), summing to 2.6 min.", "r²SCAN+rVV10 single point, 5 runs (12 atoms, spin-polarised, light settings): from 10 s (72 k-points) to 17 s (84 k-points) on 16 vCPUs (Intel Xeon), summing to 67 s.", "r²SCAN+rVV10 relaxation, 2 runs (6 atoms): 21 s (432 k-points, 4 steps) and 22 s (180 k-points, 7 steps) on 16 vCPUs (Intel Xeon).", "r²SCAN+rVV10 single point with band energies (6 atoms, 216 k-points, bands at 195 k-points): 18 s on 16 vCPUs (Intel Xeon).", "r²SCAN+rVV10 single point with density of states (6 atoms, 108 k-points, 864-point k-mesh for the density of states): 22 s on 16 vCPUs (Intel Xeon).", "r²SCAN+rVV10+SOC single point with density of states (6 atoms, 108 k-points, 864-point k-mesh for the density of states): 34 s on 16 vCPUs (Intel Xeon).", "Together these used 61 vCPU-minutes."]}}